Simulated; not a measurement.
{"material": "ZrNi₃ on AlN(0001)", "family": "contacts to nitride semiconductors", "design": {"semiconductor": "AlN", "face": "(0001)", "contact": "ZrNi3"}, "name": "ZrNi₃ on AlN(0001)", "semiconductor": "AlN", "semiconductor_face": "(0001)", "contact": "ZrNi3", "contact_structure": "relaxed from COD 1523228", "contact_space_group": "P6_3/mmc", "spin": "none, so any magnetic order is left out", "terminating_element": null, "segregated_element": null, "method": "Periodic cells of alternating semiconductor and contact, each with two interfaces and its own orientation of the contact, which takes the strain. The learned potential PET-MAD chose each cell's endings and arrangement. Our DFT code then relaxed all but the semiconductor's middle in r²SCAN (PAW, 480 eV). A barrier joins r²SCAN's Fermi level to the bulk's HSE06 band edges through the electrostatic potential in that middle, with spin–orbit coupling in the valence edge. It is the named face's, and the interface energy is the mean of that face's and the opposite one's. The interface energy is against the bulk semiconductor and the strained contact, whose strain energy is the learned potential's, at the chemical potentials given, which are in the middle of any range that is left free, and against the pure element for any added atoms. That with no reservoir has each cell at the potentials that favour it least, of those that the two crystals allow. A relaxation has settled once its forces are under 0.12 eV/Å and the next step promises under 0.03 eV, or once they are under 0.35 eV/Å and two steps have gained under 0.03 eV.", "check_against_measurements": {"summary": "This method failed its comparison with measurements on such contacts. Against published electron barriers of 13 contacts on GaN and AlN, it was 1.16 eV off (root mean square), though studies of n-type and p-type layers differ by more than that among themselves. Within one study, the difference between two contacts was 1.00 eV off, which is worse than the 0.42 eV of predicting none. AlGaN₂, BN, most compounds and interface energies are unchecked. That comparison came before the search was made to favour stoichiometric faces, and a rerun of most of its cases was still worse than predicting none. The calculated gaps of GaN and AlN are 3.15 and 5.61 eV, against a measured 3.43 (Liu et al., MRS Proceedings) and 6.02 (Physical Review B 82, 075208, 2010). So these values are this method's, and aren't known to be a real contact's.", "properties": {}}, "notes": ["with one cell, the barrier is that of the arrangement found, and another search could give a different one", "on this polar face the barrier is rough, as the potential's slope in the semiconductor's middle is followed in a straight line to the face", "every interface is clean and at 0 K; the search lets the outer 3 to 4 Å of each crystal mix, which for a reactive metal can take up most or all of the contact, as that may be only 11 Å thick", "the search is short and can miss the lowest arrangement, and the barriers have no image lowering or band bending", "the k-mesh is shifted to leave out the zone's centre, so states at a band's very edge aren't sampled; a negative barrier means that the Fermi level lies in the band, and its size is rough", "VASP supplied the band edges' small steps from the k-mesh to the true extrema, and the spin–orbit shift", "in choosing the cells, any more or less N than a stoichiometric face has was priced at whichever end of the semiconductor's range of chemical potentials favours it least", "the search could add or remove outer atoms, so the element that meets the contact needn't be the one that usually ends this face"], "electron_barrier_eV": 2.99, "hole_barrier_eV": 2.62, "hse06_band_gap_eV": 5.61, "interface_energy_J_per_m2": 1.94, "interface_energy_with_no_reservoir_J_per_m2": 1.94, "values_are": "means over the cells", "cells_without_a_result": 0, "barrier_standard_error_eV": 0.27, "barrier_standard_error_is": "from the 0.27 eV by which such a contact's cells usually scatter", "chemical_potentials_against_the_elements_eV": {"Al": -1.63, "N": -1.63, "Zr": -0.89, "Ni": -0.3}, "cells": [{"contact_face": "(0001)", "contact_strains_percent": [2.1, 2.1], "area_angstrom2": 25.1, "formula": "Al27N27Ni24Zr8", "electron_barrier_eV": 2.99, "hole_barrier_eV": 2.62, "interface_energy_J_per_m2": 1.94, "rough_electron_barrier_at_the_opposite_face_eV": 2.37, "k_mesh": [6, 6, 1], "largest_force_eV_per_angstrom": 0.019, "relaxation_settled": true, "thickest_mixed_layer_angstrom": 0.0, "contact_atoms": 32, "contact_atoms_over_3.6_angstrom_from_the_semiconductors": 24, "structure_from_the_learned_potential": {"lattice_angstrom": [[0.0, 5.38, 0.0], [-4.659, -2.69, 0.0], [-0.015, 1.798, 39.406]], "species": ["Zr", "Ni", "Ni", "Ni", "Ni", "Ni", "Ni", "Zr", "N", "N", "N", "Al", "Al", "Al", "N", "N", "N", "Al", "Al", "Al", "N", "N", "N", "Al", "Al", "Al", "N", "N", "N", "Al", "Al", "Al", "N", "N", "N", "Al", "Al", "Al", "N", "N", "N", "Al", "Al", "Al", "N", "N", "N", "Al", "Al", "Al", "N", "N", "N", "Al", "Al", "Al", "N", "N", "N", "Al", "Al", "Al", "Ni", "Ni", "Ni", "Zr", "Ni", "Ni", "Ni", "Zr", "Ni", "Ni", "Ni", "Zr", "Ni", "Ni", "Ni", "Zr", "Ni", "Ni", "Ni", "Zr", "Ni", "Ni", "Ni", "Zr"], "cartesian_positions_angstrom": [[0.002, 3.584, -14.229], [-2.235, -0.362, -14.188], [-0.122, 0.93, -14.187], [-2.3, 2.116, -14.188], [-0.744, -0.325, -12.165], [-0.897, 2.205, -12.166], [-3.013, 0.807, -12.166], [-3.104, 3.585, -12.024], [-1.602, 2.716, -10.294], [-4.609, 2.715, -10.293], [-3.105, -0.06, -10.294], [-0.044, 1.818, -9.66], [-1.506, 4.504, -9.659], [-3.108, 1.738, -9.66], [-0.008, 1.797, -7.782], [-3.106, 1.782, -7.783], [-1.544, 4.486, -7.782], [-3.106, -0.006, -7.165], [-4.655, -2.688, -7.165], [-1.558, 2.691, -7.165], [-3.106, -0.003, -5.281], [0.002, -0.0, -5.281], [-1.555, 2.69, -5.281], [-0.001, 1.793, -4.672], [-1.552, 4.483, -4.672], [-3.106, 1.791, -4.672], [0.0, 1.793, -2.781], [-1.553, 4.483, -2.781], [-3.106, 1.793, -2.781], [-3.106, 0.0, -2.193], [0.0, 0.0, -2.193], [-1.553, 2.69, -2.193], [-3.106, 0.0, -0.294], [0.0, 0.0, -0.294], [-1.553, 2.69, -0.294], [0.0, 1.793, 0.294], [-1.553, 4.483, 0.294], [-3.106, 1.793, 0.294], [0.0, 1.793, 2.193], [-1.553, 4.483, 2.193], [-3.106, 1.793, 2.193], [-3.106, 0.0, 2.781], [0.0, 0.0, 2.781], [-1.553, 2.69, 2.781], [-3.106, -0.0, 4.694], [0.001, 0.001, 4.677], [-1.554, 2.691, 4.694], [-0.001, 1.785, 5.264], [-1.545, 4.488, 5.264], [-3.114, 1.798, 5.264], [-4.658, -0.915, 7.178], [-3.123, 1.806, 7.178], [-1.536, -0.886, 7.178], [-1.552, 2.691, 7.715], [-3.106, 0.003, 7.715], [-0.001, 0.002, 7.796], [-3.106, 0.001, 9.598], [-1.554, 2.69, 9.602], [-0.001, 0.001, 9.826], [-1.625, -0.931, 10.265], [-4.653, -0.817, 10.266], [-3.042, 1.75, 10.267], [-2.281, 3.954, 12.608], [-0.118, 2.682, 12.608], [-2.297, 1.443, 12.611], [-0.01, 0.001, 12.684], [-0.85, 3.927, 14.723], [-2.992, 2.697, 14.723], [-0.855, 1.454, 14.724], [-3.12, 0.003, 14.703], [-0.138, 2.692, 16.817], [-2.28, 1.454, 16.817], [-2.281, 3.931, 16.818], [-0.012, 0.002, 16.826], [-0.853, 1.458, 18.914], [-0.854, 3.928, 18.915], [-2.992, 2.692, 18.915], [-3.12, 0.003, 18.918], [-0.141, 2.693, 21.009], [-2.278, 1.457, 21.009], [-2.281, 3.928, 21.01], [-0.012, 0.002, 21.013], [-0.85, 1.468, 23.103], [-0.864, 3.926, 23.103], [-2.985, 2.685, 23.103], [-3.12, 0.003, 23.107]]}, "structure_relaxed_in_r2scan": {"lattice_angstrom": [[0.0, 5.38, 0.0], [-4.659, -2.69, 0.0], [-0.012, 1.801, 39.419]], "species": ["Zr", "Ni", "Ni", "Ni", "Ni", "Ni", "Ni", "Zr", "N", "N", "N", "Al", "Al", "Al", "N", "N", "N", "Al", "Al", "Al", "N", "N", "N", "Al", "Al", "Al", "N", "N", "N", "Al", "Al", "Al", "N", "N", "N", "Al", "Al", "Al", "N", "N", "N", "Al", "Al", "Al", "N", "N", "N", "Al", "Al", "Al", "N", "N", "N", "Al", "Al", "Al", "N", "N", "N", "Al", "Al", "Al", "Ni", "Ni", "Ni", "Zr", "Ni", "Ni", "Ni", "Zr", "Ni", "Ni", "Ni", "Zr", "Ni", "Ni", "Ni", "Zr", "Ni", "Ni", "Ni", "Zr", "Ni", "Ni", "Ni", "Zr"], "cartesian_positions_angstrom": [[0.002, 3.585, -14.231], [-2.243, -0.362, -14.177], [-0.114, 0.925, -14.178], [-2.296, 2.125, -14.177], [-0.715, -0.335, -12.165], [-0.906, 2.24, -12.164], [-3.037, 0.786, -12.164], [-3.106, 3.587, -12.013], [-1.592, 2.712, -10.258], [-4.62, 2.712, -10.26], [-3.106, -0.045, -10.259], [-0.044, 1.82, -9.66], [-1.507, 4.508, -9.66], [-3.107, 1.741, -9.66], [-0.004, 1.796, -7.761], [-3.106, 1.787, -7.761], [-1.548, 4.486, -7.761], [-3.106, -0.003, -7.17], [-4.656, -2.688, -7.17], [-1.556, 2.691, -7.171], [-3.106, -0.001, -5.272], [0.001, 0.0, -5.272], [-1.554, 2.69, -5.272], [-0.0, 1.793, -4.679], [-1.553, 4.483, -4.679], [-3.106, 1.793, -4.679], [0.0, 1.793, -2.781], [-1.553, 4.483, -2.781], [-3.106, 1.793, -2.781], [-3.106, 0.0, -2.193], [0.0, 0.0, -2.193], [-1.553, 2.69, -2.193], [-3.106, 0.0, -0.294], [0.0, 0.0, -0.294], [-1.553, 2.69, -0.294], [0.0, 1.793, 0.294], [-1.553, 4.483, 0.294], [-3.106, 1.793, 0.294], [0.0, 1.793, 2.193], [-1.553, 4.483, 2.193], [-3.106, 1.793, 2.193], [-3.106, 0.0, 2.781], [0.0, 0.0, 2.781], [-1.553, 2.69, 2.781], [-3.107, -0.0, 4.684], [-0.001, -0.0, 4.666], [-1.554, 2.69, 4.686], [-0.0, 1.782, 5.272], [-1.546, 4.489, 5.272], [-3.117, 1.797, 5.272], [-4.659, -0.918, 7.169], [-3.128, 1.802, 7.169], [-1.538, -0.884, 7.17], [-1.555, 2.689, 7.722], [-3.108, -0.0, 7.735], [-0.002, -0.0, 7.828], [-3.109, 0.0, 9.602], [-1.556, 2.689, 9.579], [-0.003, -0.001, 9.834], [-1.636, -0.948, 10.29], [-4.666, -0.803, 10.294], [-3.025, 1.75, 10.294], [-2.279, 3.959, 12.643], [-0.104, 2.678, 12.645], [-2.297, 1.441, 12.644], [-0.008, -0.001, 12.655], [-0.84, 3.938, 14.736], [-3.001, 2.696, 14.736], [-0.844, 1.446, 14.736], [-3.114, 0.004, 14.713], [-0.13, 2.694, 16.834], [-2.275, 1.458, 16.833], [-2.278, 3.934, 16.834], [-0.01, 0.002, 16.83], [-0.846, 1.456, 18.931], [-0.848, 3.934, 18.931], [-2.994, 2.695, 18.931], [-3.114, 0.007, 18.928], [-0.131, 2.697, 21.026], [-2.275, 1.459, 21.025], [-2.28, 3.934, 21.026], [-0.01, 0.004, 21.028], [-0.844, 1.466, 23.12], [-0.856, 3.933, 23.122], [-2.987, 2.692, 23.12], [-3.115, 0.008, 23.138]]}}], "run_times": ["structure search with the learned potential PET-MAD (86 atoms): 538 s on 16 vCPUs (AMD EPYC).", "r²SCAN relaxation in our DFT code (86 atoms): 198 s on 16 vCPUs (AMD EPYC).", "r²SCAN single point in our DFT code (86 atoms): 581 s on 16 vCPUs (Intel Xeon)."]}